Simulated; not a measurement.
{"formula": "Sr2CrO5", "space_group": "C2/m", "property": "Seebeck coefficient against doping and temperature", "of": {"carriers": "electrons"}, "method": {"name": "Boltzmann equation at a constant relaxation time, on HSE06's bands with spin–orbit coupling, as our own script fitted them to its levels and r²SCAN's", "program": "The DFT code and BoltzTraP2 26.3.1", "known_error": "In our only tests with gaps over 1 eV in r²SCAN, on three oxides and TiCoSb, whose gaps reach 2.2 eV, it fell short of all 14 measured coefficients, typically by a third."}, "notes": ["BoltzTraP2 interpolated the bands from 201 k-points that symmetry leaves distinct, and misses further points near the edges by about 1 meV.", "Each mass is that of one parabolic band with as many electrons and the same conductivity or Seebeck coefficient.", "The values without an axis are for grains of all orientations side by side. In so low a symmetry the axes are the conductivity's principal ones, which are found anew at each doping and temperature.", "While one sign of carrier conducts, the coefficient depends on how the relaxation time changes with energy, and not on its length. The second set of values has scattering in proportion to the density of states, which in doped crystals missed measurements by more, nearly always falling short, and sometimes had the wrong sign.", "Doping only moves the Fermi level in the static crystal's bands, which is crude at 10²¹ per cm³. Phonon drag and polarons are left out, and whether the crystal can be so doped or so heated isn't calculated."], "caution": "Some of these results are doubtful; see the notes after them.", "structure": {"cell": {"a": 13.186, "b": 5.84, "c": 7.247, "beta": 112.35}, "sites": [["Sr", "4i", -0.0025, 0, 0.2423], ["Sr", "4i", 0.3508, 0, 0.8909], ["Cr", "4i", 0.3226, 0, 0.3567], ["O", "4g", 0, 0.2481, 0], ["O", "4i", 0.2018, 0, 0.3695], ["O", "4i", 0.4139, 0, 0.5836], ["O", "8j", 0.1659, 0.2699, 0.7689]], "relaxed_in": "r²SCAN", "starting_structure": "a calculated one from the Open Quantum Materials Database"}, "values": {"net_doping_per_cm3": [1e+18, 1e+19, 1e+20, 1e+21], "seebeck_coefficient_microvolt_per_K": {"300 K": [-790, -592, -394, -199], "600 K": [-847, -648, -450, -252], "900 K": [-869, -670, -472, -272]}, "seebeck_coefficient_with_scattering_by_density_of_states_microvolt_per_K": {"300 K": [-733, -535, -339, -160], "600 K": [-829, -631, -433, -238], "900 K": [-860, -662, -463, -265]}, "seebeck_coefficient_by_axis_microvolt_per_K": {"best conducting": {"300 K": [-776, -578, -380, -182], "600 K": [-864, -666, -468, -268], "900 K": [-875, -677, -478, -277]}, "second": {"300 K": [-821, -623, -425, -232], "600 K": [-834, -636, -437, -239], "900 K": [-864, -665, -467, -268]}, "third": {"300 K": [-759, -561, -363, -166], "600 K": [-826, -628, -430, -233], "900 K": [-860, -662, -464, -265]}}, "conductivity_over_relaxation_time_1e18_per_ohm_m_s": {"300 K": [0.0027, 0.027, 0.27, 2.4], "600 K": [0.0017, 0.017, 0.17, 1.6], "900 K": [0.0013, 0.013, 0.13, 1.3]}, "conductivity_over_relaxation_time_by_axis_1e18_per_ohm_m_s": {"best conducting": {"300 K": [0.0039, 0.039, 0.39, 3.4], "600 K": [0.0024, 0.024, 0.24, 2.3], "900 K": [0.0019, 0.019, 0.19, 1.8]}, "second": {"300 K": [0.003, 0.03, 0.3, 2.9], "600 K": [0.0022, 0.022, 0.22, 2.0], "900 K": [0.0016, 0.016, 0.16, 1.5]}, "third": {"300 K": [0.0013, 0.013, 0.12, 1.0], "600 K": [0.00064, 0.0064, 0.064, 0.59], "900 K": [0.00045, 0.0045, 0.045, 0.43]}}, "fermi_level_above_the_conduction_band_bottom_eV": {"300 K": [-0.18, -0.12, -0.06, 0.0], "600 K": [-0.42, -0.3, -0.18, -0.06], "900 K": [-0.67, -0.49, -0.31, -0.13]}, "conductivity_mass_in_electron_masses": {"300 K": [10, 10, 10, 12], "600 K": [16, 16, 16, 17], "900 K": [22, 22, 22, 22]}, "seebeck_mass_in_electron_masses": {"300 K": [9.9, 9.9, 9.9, 9.5], "600 K": [7.7, 7.7, 7.7, 7.4], "900 K": [6.1, 6.1, 6.1, 5.8]}, "highest_power_factor_over_relaxation_time_1e10_W_per_m_K2_s": {"300 K": 9.7, "600 K": 10, "900 K": 9.3}, "doping_at_that_power_factor_per_cm3": {"300 K": 1e+21, "600 K": 1e+21, "900 K": 1e+21}, "seebeck_coefficient_at_that_power_factor_microvolt_per_K": {"300 K": -199, "600 K": -252, "900 K": -272}, "gap_of_these_bands_eV": 2.13}, "ground_state": {"method": "r²SCAN", "program": "dft", "energy_above_hull_meV_per_atom": 61, "magnetic_order": "none"}, "notes_on_the_results": {"notes": ["The electrons are so heavy that they may hop rather than move in bands, which the calculation assumes.", "The bands are r²SCAN's, corrected by a fit to HSE06's own levels at 37 k-points. Near the edges the fit misses a point that is left out of it by about 1 meV, on average.", "The bands have a gap of 2.13 eV, against a gap of 1.10 eV in r²SCAN with spin–orbit coupling.", "Within 0.3 eV of their bottom, the conduction bands have minima at a point near k = (0, 0.53, 0) (2 valleys), at the zone-boundary point k = (1, 0, 0) (one valley, 0.01 eV higher), at the zone-boundary point k = (1, 0, −0.5) (one valley, 0.01 eV higher), at a point near k = (0.75, 0, 0.32) (2 valleys, 0.05 eV higher) and further off at other points. Here k is in the reciprocal axes of the conventional cell. Valleys with a barrier of under 15 meV between them count as one.", "The highest power factor is sought among the dopings of 10¹⁷ to 10²¹ per cm³ that give the coefficient the carriers' own sign, and leave the Fermi level within 0.5 eV of the gap. At 300, 600 and 900 K it is still rising at one of those limits.", "The remaining notes are on the crystal's structure and ground state.", "At its size, the gap in r²SCAN is typically 20 to 40% too narrow, by our tests, and can be under half the real one."]}, "run_times": {"this_property": ["r²SCAN+SOC single point with band energies, 4 runs (16 atoms, 48 k-points): from 9 s (bands at 7 k-points) to 71 s (bands at 94 k-points) on 16 vCPUs, summing to 2.3 min.", "Gaussian-process model of a hybrid's correction to the bands, 3 runs: 2 s each on 4 vCPUs (AMD EPYC), summing to 6 s.", "HSE06+SOC single point with band energies, 2 runs (16 atoms, 16 k-points, light settings): 2.0 min (bands at 18 k-points) and 2.8 min (bands at 12 k-points) on 16 vCPUs (Intel Xeon).", "BoltzTraP2, band interpolation and Boltzmann transport (16 atoms, 10 bands, 201 irreducible k-points): 4 s on 4 vCPUs (AMD EPYC).", "BoltzTraP2, band interpolation and search for valleys (16 atoms, 10 bands, 201 irreducible k-points): 2 s on 4 vCPUs (AMD EPYC).", "Together these used 1.9 vCPU-hours."]}}